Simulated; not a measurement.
{"formula": "(O2)RuF5", "space_group": "Immm", "property": "Mössbauer parameters", "of": {"nucleus": "99Ru"}, "method": {"name": "r²SCAN+rVV10", "program": "dft", "known_error": "In our tests its isomer shifts missed 11 measured ones by 0.06 mm/s on average, of a range of 1.9."}, "notes": ["The parameters are for atoms at rest. Velocities are for the γ ray of 89.4 keV. The coupling is eQVzz, for the excited level's tabulated quadrupole moment Q of +231 mb (Stone, IAEA, INDC(NDS)-0833, 2021).", "The hyperfine field rests on the calculated magnetic order, leaves out its orbital and dipolar parts, which can be as large, and isn't given as a value. In our tests on two oxides, with parallel spins, it was 0.9 and 2.9 times the measured one.", "The isomer shift is against Ru metal, from the density at the nucleus by a straight line that is fitted to the measured shifts of 11 sites. Four of those are complex ions, which we calculated in salts of our own choice. We haven't compared this nucleus's calculated couplings with measured ones.", "The gradients are those of the magnetic state, whose order, uneven filling of the orbitals or slight distortion can give a site a gradient or an asymmetry that the structure's symmetry forbids.", "The gradient at Ru depends on how its open d shell is filled, which spin–orbit coupling, left out here, can change. In our tests on four salts of Fe with nearly degenerate d orbitals, the splittings were mostly 1.6 to 3 times too large.", "The remaining notes are on the crystal's structure and ground state.", "r²SCAN+rVV10 can give a metal moments that are too large, or that the real one lacks, and can choose the wrong order."], "caution": "The crystal's structure or ground state is in some doubt; see the notes after the results.", "values": {"sites": {"Ru": {"isomer_shift_mm_per_s": -0.12, "quadrupole_coupling_mm_per_s": 1.78, "Vzz_1e21_V_per_m2": 23.0, "asymmetry": 0.01, "Vzz_axis": "along a (towards a neighbouring F)", "contact_hyperfine_field_T": null}}}, "structure": {"cell": {"a": 3.974, "b": 7.338, "c": 8.197}, "sites": [["Ru", "2a", 0, 0, 0], ["O", "4f", 0.3504, 0.5, 0], ["F", "2b", 0, 0.5, 0.5], ["F", "8l", 0, 0.1776, 0.1585]], "relaxed_in": "r²SCAN+rVV10", "starting_structure": "a calculated one from the Alexandria database"}, "ground_state": {"method": "r²SCAN+rVV10", "program": "dft", "energy_above_hull_meV_per_atom": 67, "magnetic_order": "antiferromagnetic"}, "notes_on_the_results": {"notes": ["At Ru the calculation gives a contact hyperfine field of size 50.2 T.", "By Löwdin's projections, Ru's d orbitals hold 5.62 electrons, and dxy + dx²−y² − (dxz + dyz)/2 − dz² is +0.05, with z along the axis of Vzz. These counts move charge from anions to cations, so they compare only between sites with like neighbours, and to about 0.03 electron. A positive imbalance makes Vzz more positive, but uneven p orbitals, which aren't counted, often outweigh it.", "The remaining notes are on the crystal's structure and ground state.", "The crystal's O₂ or O₃ groups have unpaired electrons, which r²SCAN+rVV10 spreads into a band. The superoxides of K, Rb and Cs are really insulators (Kováčik et al., 2012, arXiv:1206.1423), and this crystal may well be one too.", "The ground state leaves out spin–orbit coupling, which is strong on Ru, and can change or remove the moments, and with them the order and any gap."]}, "run_times": {"this_property": ["r²SCAN+rVV10 single point with electric field gradients, 2 runs (16 atoms, spin-polarised): 22 s (360 k-points) and 57 s (792 k-points) on 16 vCPUs (AMD EPYC).", "r²SCAN+rVV10 single point (16 atoms, 540 k-points, spin-polarised): 48 s on 16 vCPUs (AMD EPYC).", "Together these used 34 vCPU-minutes."]}}